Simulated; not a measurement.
{"series": "SiHF* → SiH* + F* on C54-TiSi₂(111)", "what_changes": "the layer that covers the face", "about": "These values are gathered from the members' own records, and the series may have further members that aren't given here. A pair of members is compared in the methods that have both. The methods disagree on it if two put it in opposite orders, each by more than any stated margin, and it's otherwise too close to tell if one is within that margin. Signs are counted likewise. A percentage is null where the mean size is within the margin. Agreement between methods doesn't show that they're right.", "quantities": [{"quantity": "the top above the reactants, in eV", "methods_and_checks": ["Plane-wave PAW DFT. rev-vdW-DF2 made the structures and vibrations, from starts that learned potentials proposed, and r²SCAN+rVV10, optB88-vdW and RPBE are single points on those structures. optB88-vdW is close kin to rev-vdW-DF2, so their agreement shows little. RPBE has no dispersion, so it binds large fragments too weakly, to the slab and to each other. A star marks what is adsorbed. Energies are electronic, with no zero-point energy unless they say so. PET-MAD ran with D3 dispersion. A covered cell keeps its whole layer, and no barrier to getting through that is counted. Against 15 barriers of small molecules on Ru, Rh, Ir and NiAl, derived from measurements (three are those of functionals that match molecular beams, one of them RPBE), the mean absolute error was 0.41 eV (46% of the mean size) in rev-vdW-DF2, 0.50 (55%) in r²SCAN+rVV10, 0.35 (39%) in optB88-vdW and 0.16 (18%) in RPBE. On average rev-vdW-DF2 put the 7 from the gas 0.56 eV (77%) too low, the 5 splittings on the surface 0.29 eV (31%) too low and the 3 recombinations 0.28 eV (22%) too high. In rev-vdW-DF2, 29 differences between them of over 0.2 eV (0.87 on average) were 58% off, and 86% had the right sign. So rev-vdW-DF2 missed our pass mark (0.2 eV and 25%, with differences under 50% off and 85% right in sign). RPBE met it. Trends between faces are barely tested. No measured case had a halogen, a precursor or a large ligand, or was on Mo or a silicide. That check is of clean faces. Among spectators only two values were checked, water's binding among O on Ru and CO's barrier to burning among O on Rh (with 0.44 of a layer, against the measured 0.5), and the mean absolute error was 0.18 eV (20% of the mean size) in rev-vdW-DF2, 0.33 (37%) in r²SCAN+rVV10, 0.18 (21%) in optB88-vdW and 0.27 (30%) in RPBE. These are too few for a pass."], "members": [{"member": "none", "rev-vdW-DF2": 0.77, "r²SCAN+rVV10": 0.93, "optB88-vdW": 0.8, "RPBE": 1.01}, {"member": "Si*, 24 in the cell, or 17.6 a nm²", "note": "Its own record lists doubts. ", "rev-vdW-DF2": 1.26, "r²SCAN+rVV10": 1.23, "optB88-vdW": 1.05, "RPBE": 1.47}], "agreement": {"margin": 0.05, "all methods but RPBE": {"on_each_member's_sign": {"agree": 2, "disagree": 0}, "on_each_pair's_order": {"agree": 1, "disagree": 0}}, "all methods": {"on_each_member's_sign": {"agree": 2, "disagree": 0}, "on_each_pair's_order": {"agree": 1, "disagree": 0}}, "r²SCAN+rVV10 against rev-vdW-DF2": {"on_each_member's_sign": {"agree": 2, "disagree": 0}, "on_each_pair's_order": {"agree": 1, "disagree": 0}, "mean_difference": 0.065, "mean_absolute_difference_as_percent_of_the_mean_size": 9.4, "mean_absolute_difference_in_changes_between_members_as_percent_of_their_mean_size": 38.8}, "optB88-vdW against rev-vdW-DF2": {"on_each_member's_sign": {"agree": 2, "disagree": 0}, "on_each_pair's_order": {"agree": 1, "disagree": 0}, "mean_difference": -0.09, "mean_absolute_difference_as_percent_of_the_mean_size": 11.8, "mean_absolute_difference_in_changes_between_members_as_percent_of_their_mean_size": 49.0}, "RPBE against rev-vdW-DF2": {"on_each_member's_sign": {"agree": 2, "disagree": 0}, "on_each_pair's_order": {"agree": 1, "disagree": 0}, "mean_difference": 0.225, "mean_absolute_difference_as_percent_of_the_mean_size": 22.2, "mean_absolute_difference_in_changes_between_members_as_percent_of_their_mean_size": 6.1}}}]}